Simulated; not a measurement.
{"formula": "Na3Cu2SbO6", "space_group": "C2/m", "property": "band gap and magnetic moments under pressure", "method": {"name": "r²SCAN, from cells of slightly less and more volume with the shape and atoms relaxed, at 0 K", "program": "dft", "known_error": "In our tests of r²SCAN on nine mostly stiff crystals without moments, the gap's dE/d ln V was on average 1.0 eV from the measured one and its dE/dP 7 meV per GPa, though a soft crystal's error per GPa can be many times that, and those tests say nothing of a magnet's slopes."}, "notes": ["The slopes leave out spin–orbit coupling, which can change them.", "The remaining notes are on the crystal's structure and ground state.", "r²SCAN can choose the wrong magnetic order, or give one to a crystal that really has none."], "caution": "Some of these results are doubtful; see the notes after them.", "structure": {"cell": {"a": 5.741, "b": 8.833, "c": 5.837, "beta": 114.11}, "sites": [["Na", "2a", 0, 0, 0], ["Na", "4g", 0, 0.3272, 0], ["Cu", "4h", 0, 0.1664, 0.5], ["Sb", "2d", 0, 0.5, 0.5], ["O", "4i", 0.2456, 0, 0.6726], ["O", "8j", 0.1997, 0.3357, 0.7239]], "relaxed_in": "r²SCAN", "starting_structure": "a calculated one from the Materials Project"}, "values": {"gap_slope_with_pressure_meV_per_GPa": null, "gap_slope_with_log_volume_eV": null, "least_direct_gap_slope_with_log_volume_eV": 1.62, "log_moment_slope_with_log_volume": 0.0, "hydrostatic_bulk_modulus_GPa": 86.7}, "ground_state": {"method": "r²SCAN", "program": "dft", "energy_above_hull_meV_per_atom": 13, "band_gap_eV": 1.51, "band_gap_with_spin_orbit_eV": 1.51, "magnetic_order": "antiferromagnetic"}, "notes_on_the_results": {"notes": ["With 2% less and more volume (steps of 0.02 in ln V), and the shape and atoms relaxed, in the same magnetic order, the pressure changes by +1.84 and −1.63 GPa, which is a bulk modulus of 86.7 GPa. Each 1% of volume changes a by 0.55%, b by 0.11% and c by 0.53%, and the angles too.", "The r²SCAN gap changes by −29 meV when squeezed and by +17 meV when stretched. Those make no single slope. The squeezed side alone gives a dE/d ln V of 1.45 eV and the stretched side 0.84, and neither counts as a result.", "The least direct gap changes by −36 meV when squeezed and by +29 meV when stretched, so its dE/d ln V is 1.62 eV and its dE/dP is −18.7 meV per GPa.", "The integral of the spin density's size, which is 0.18 μB per atom, changes by −0.01% when squeezed and by −0.01% when stretched, so d ln m/d ln V is 0.00.", "The remaining notes are on the crystal's structure and ground state.", "Without a U, the gap in r²SCAN of a compound with moments on an open d shell can be several times too narrow."]}, "run_times": {"this_property": ["r²SCAN relaxation in a fixed cell, 9 runs (24 atoms, 160 k-points, spin-polarised): from 35 s (2 steps) to 74 s (4 steps) on 16 vCPUs (AMD EPYC), summing to 8.7 min.", "r²SCAN single point with band energies, 3 runs (24 atoms, 160 k-points, bands at 95 k-points, spin-polarised): 37 to 94 s each on 16 vCPUs, summing to 2.8 min.", "Together these used 3.1 vCPU-hours."]}}